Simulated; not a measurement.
{"formula": "LaCuS2", "space_group": "P2_1/c", "property": "point defect", "of": {"defect": "F on S's site", "site": ["S", "4e", 0.092, 0.7261, 0.4984]}, "method": {"name": "r²SCAN supercell at one k-point, searched from several starting structures in PBEsol, corrected for its size, and set against HSE06's band edges", "program": "VASP 6.6.1, with our DFT code for the band edges and the permittivity, and pydefect 0.10.1 for the correction", "known_error": "Twenty donors' levels were 0.15 eV from measured ones on average, but the seven deeper than 0.1 eV were 0.4 off and the worst 1.4; formation energies were 0.5 eV off for Schottky and Frenkel pairs, nearly all in halides, and a like calculation of neutral oxygen vacancies was 0.8 eV off."}, "notes": ["F₂ is taken as no richer than at 1000 K and 1 bar, and all else is at 0 K.", "Only the nearest neighbours are listed, so longer bonds may be left out.", "The remaining notes are on the crystal's structure and ground state.", "A real form can lie above another if it is made at high pressure or temperature. DFT can also misrank two forms, as r²SCAN puts rutile above anatase, and hcp Co above bcc.", "r²SCAN puts Cu's and Ag's filled d levels too high, so such a compound's gap is typically 0.6 to 1.1 eV too narrow, and can close."], "caution": "Some of these results are doubtful; see the notes after them.", "values": {"host_band_gap_eV": 2.19, "stable_charges": [1, 0], "further_charges_may_be_stable": true, "transition_levels": [{"charges": "+1/0", "above_valence_band_eV": 2.17, "below_conduction_band_eV": 0.02, "kind": "shallow donor"}], "formation_energy_with_fermi_level_at_valence_band_top_eV": {"+1": 0.27, "0": 2.44}, "formation_energy_with_fermi_level_in_mid_gap_eV": 1.37, "growth_for_these_energies": {"favours_the_defect": "most", "chemical_potentials_from_elements_at_0_K_eV": {"F": -4.27, "S": -0.67}, "in_equilibrium_with": ["elemental Cu", "solid LaSF from the Materials Project"]}}, "structure": {"cell": {"a": 6.618, "b": 7.311, "c": 6.929, "beta": 98.05}, "sites": [["La", "4e", 0.1898, 0.0534, 0.301], ["Cu", "4e", 0.4258, 0.6608, 0.4496], ["S", "4e", 0.092, 0.7261, 0.4984], ["S", "4e", 0.4156, 0.1173, 0.725]], "relaxed_in": "r²SCAN", "starting_structure": "a measured one from the Crystallography Open Database"}, "ground_state": {"method": "r²SCAN", "program": "our DFT code", "energy_above_hull_meV_per_atom": 12, "magnetic_order": "none"}, "notes_on_the_results": {"notes": ["Charges from +1 to −1 were calculated, in a supercell of 48 atoms whose images lie 9.9 Å apart. There, at one mean-value k-point, away from Γ, VASP relaxed eight defect structures with PBEsol, and then, with r²SCAN, the best at each charge that the defect held. A relaxation stops, often at its first step in the second functional, once it is predicted to gain under 4 meV more in the first or 8 meV in the second, and that gain is counted. One that runs out of steps may have up to 50 meV left. The size correction (after Kumagai and Oba) uses a static permittivity of 16.2 to 20.0 by axis. Of two sites it is on the one that is lowest at a charge of +1, by 0.37 eV in PBEsol. Its other charges were started only there, and on another site its levels may differ.", "Aligned by the mean electrostatic potential, HSE06's valence-band top lies 0.55 eV below r²SCAN's, and its conduction-band bottom 0.10 eV above r²SCAN's, whose gap is 1.55 eV with the supercell's settings. Unless it is said below, a deep level stays put while those edges move, so its depth changes by that edge's shift.", "The level (+1/0) is shallow: no deeper state of its electron was found by a search that began in PBEsol, and a hydrogen-like model with a calculated band mass of 0.6 free-electron masses binds it by roughly 0.024 eV.", "At a charge of +1, it has 3 La at 2.47 to 2.76 Å, where S had 1 Cu at 2.33 Å and 4 La at 2.87 to 2.96 Å (of which 1 La is now 3.67 Å away and 1 Cu is now 3.34 Å away), and lies 0.7 Å off the site.", "Much of the conduction-band bottom lies on La, whose 4f levels r²SCAN misplaces, so the defect's levels are less sure than usual. At a charge of −1 the extra electrons spread widely from each of the search's usual starting structures that settled in PBEsol, whose conduction band lies too low. So three distorted starting structures were relaxed again at a k-point where that band lies 0.16 eV higher. None gave a settled structure with those electrons localised in the gap. A DX centre isn't ruled out.", "The remaining notes are on the crystal's structure and ground state.", "The crystal lies 12 meV per atom above another structure of this formula, one from our own calculations in space group Pnma."]}, "run_times": {"this_property": ["Our DFT code, r²SCAN single point (16 atoms, 36 k-points): 17 s on 4 vCPUs (AMD EPYC).", "Our DFT code, HSE06 single point (16 atoms, 36 k-points): 2.6 min on 16 vCPUs (AMD EPYC).", "Our DFT code, r²SCAN single point with band energies (16 atoms, 60 k-points, bands at 4 k-points): 18 s on 4 vCPUs (AMD EPYC).", "Our DFT code, r²SCAN DFPT Γ-point phonons, permittivity and Born charges with their ground state (16 atoms, 48 k-points, 5×5×5 k-mesh for the density and further k-points of its own for the field's response): 2.1 min on 16 vCPUs (AMD EPYC).", "pydefect, finite-size charge corrections, 7 runs: 2 s each on 4 vCPUs, summing to 14 s.", "Its runs, timed or not, include those on the perfect crystal, and any on an element, but not those behind its hull of competing phases."]}}